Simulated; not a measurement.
{"series": "Knocking F, kicked with any ligands of its own, off bare Ge(100), with buckled dimers (p(2×2)), along the normal, after a modification (6 in the cell, or 4.7 per nm²)", "what_changes": "the modifier, and with it the site", "about": "These values are gathered from the members' own records, and the series may have further members that aren't given here. A pair of members is compared in the methods that have both. The methods disagree on it if two put it in opposite orders, each by more than any stated margin, and it's otherwise too close to tell if one is within that margin. Signs are counted likewise. A percentage is null where the mean size is within the margin. Agreement between methods doesn't show that they're right.", "quantities": [{"quantity": "the least kick that takes it off, in eV", "methods_and_checks": ["Molecular dynamics in r²SCAN in VASP, on few k-points, with each threshold found to within 3%. Where surfaces are compared, each has one site, chosen for its few bonds to the host, and beside a foreign atom if any is. It needn't be the easiest site. A group's atoms all get the same velocity, and the threshold for a recoil of just one of them could be quite different. A sample was searched again in other functionals. Three thresholds in r²SCAN were checked against electron-beam damage. A threshold's largest part is the energy to free an atom, which was checked by 24 elements' cohesive energies, without zero-point or spin–orbit terms. In r²SCAN those are a mean of 0.36 eV (6%) off, and the differences between elements 0.51 eV (25%), of which 94% have the right sign. The three thresholds meet the marks that were set beforehand, but those differences miss theirs, of 20%, so a comparison between elemental solids is rough."], "members": [{"member": "added F: F from atom 74, with 1 bond to Ge", "r²SCAN": 5.1}, {"member": "added HF: F from atom 52, with 1 bond to Ge", "r²SCAN": 5.4}]}, {"quantity": "the frozen removal energy, in eV", "methods_and_checks": ["In VASP, on few k-points. The energy to take the kicked atoms far away with every atom frozen, theirs and the slab's, as single points on the r²SCAN structure. The slab and the free atoms are each neutral, and each the lowest that a few starting spins led to. The other methods start from r²SCAN's electronic states, and only rVV10 has long-range dispersion. Nothing relaxes, so it's more than a desorption energy. It can't be measured."], "members": [{"member": "added F: F from atom 74, with 1 bond to Ge", "r²SCAN": 4.7, "r²SCAN+rVV10": 4.73, "PBEsol": 5.07, "RPBE": 4.51, "HSE06": 4.56}, {"member": "added HF: F from atom 52, with 1 bond to Ge", "r²SCAN": 5.18, "r²SCAN+rVV10": 5.23, "PBEsol": 5.47, "RPBE": 4.89, "HSE06": 5.01}], "agreement": {"margin": 0.1, "all methods": {"on_each_member's_sign": {"agree": 2, "disagree": 0}, "on_each_pair's_order": {"agree": 1, "disagree": 0}}, "r²SCAN+rVV10 against r²SCAN": {"on_each_member's_sign": {"agree": 2, "disagree": 0}, "on_each_pair's_order": {"agree": 1, "disagree": 0}, "mean_difference": 0.04, "mean_absolute_difference_as_percent_of_the_mean_size": 0.8, "mean_absolute_difference_in_changes_between_members_as_percent_of_their_mean_size": 4.2}, "PBEsol against r²SCAN": {"on_each_member's_sign": {"agree": 2, "disagree": 0}, "on_each_pair's_order": {"agree": 1, "disagree": 0}, "mean_difference": 0.33, "mean_absolute_difference_as_percent_of_the_mean_size": 6.7, "mean_absolute_difference_in_changes_between_members_as_percent_of_their_mean_size": 16.7}, "RPBE against r²SCAN": {"on_each_member's_sign": {"agree": 2, "disagree": 0}, "on_each_pair's_order": {"agree": 1, "disagree": 0}, "mean_difference": -0.24, "mean_absolute_difference_as_percent_of_the_mean_size": 4.9, "mean_absolute_difference_in_changes_between_members_as_percent_of_their_mean_size": 20.8}, "HSE06 against r²SCAN": {"on_each_member's_sign": {"agree": 2, "disagree": 0}, "on_each_pair's_order": {"agree": 1, "disagree": 0}, "mean_difference": -0.155, "mean_absolute_difference_as_percent_of_the_mean_size": 3.1, "mean_absolute_difference_in_changes_between_members_as_percent_of_their_mean_size": 6.2}}}]}